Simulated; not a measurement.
{"formula": "Ba3Cr2PuO9", "space_group": "P-3m1", "property": "refractive index and optical absorption", "method": {"name": "r²SCAN+U by independent particles, moved to HSE06's gap, without excitons, local fields, phonons or spin–orbit coupling", "program": "dft", "known_error": "We have no test on magnets, and in our tests on 54 other crystals with direct gaps over 1.2 eV, it missed the refractive index measured below the gap by 3% on average."}, "notes": ["Spin–orbit coupling, which is left out, may change the gap and this spectrum.", "The onsets share the error of HSE06's gap. In our tests on 44 magnetic insulators of 3d metals, HSE06 missed the measured gap, mostly an edge of absorption, by 0.7 eV on average, and was usually too wide.", "The remaining notes are on the crystal's structure and ground state.", "In our tests on oxides, the gap in r²SCAN with a U missed measured ones by 0.5 eV on average, and was about as often too wide as too narrow.", "r²SCAN+U can choose the wrong magnetic order, or give one to a crystal that really has none."], "caution": "Some of these results are doubtful; see the notes after them.", "structure": {"cell": {"a": 5.746, "c": 7.091}, "sites": [["Ba", "1a", 0, 0, 0], ["Ba", "2d", "1/3", "2/3", 0.313], ["Cr", "2d", "1/3", "2/3", 0.8476], ["Pu", "1b", 0, 0, 0.5], ["O", "3e", 0.5, 0, 0], ["O", "6i", 0.1685, 0.8315, 0.6685]], "relaxed_in": "r²SCAN+U (U = 1 eV on Cr)", "starting_structure": "a calculated one from the Alexandria database"}, "values": {"refractive_index_at_long_wavelengths": 2.33, "electronic_permittivity": 5.45, "refractive_index_at_589_nm": 2.58, "refractive_index_at_589_nm_by_polarisation": {"across c": 2.53, "along c": 2.68}, "birefringence_at_long_wavelengths": 0.071, "birefringence_at_589_nm": 0.164, "abbe_number": null, "onset_of_direct_absorption_at_1_per_μm_eV": 2.31, "onset_above_band_gap_eV": 0.03, "onset_of_direct_absorption_at_10_per_μm_eV": 2.48, "direct_absorption_at_589_nm_per_μm": 0, "efficiency_of_an_ideal_solar_cell_0.5_μm_thick_by_direct_absorption_percent": 16.1}, "ground_state": {"method": "r²SCAN+U", "program": "dft", "energy_above_hull_meV_per_atom": 44, "magnetic_order": "antiferromagnetic"}, "notes_on_the_results": {"notes": ["Every transition is moved up by 1.36 eV, which makes the least direct gap 2.28 eV, as in HSE06. That is also its band gap.", "The transition across r²SCAN+U's least direct gap is weak: its Kane energy 2|p|²/m is 0.04 eV, as a mean over polarisations (0.00 across c and 0.12 along c). No transition at that point up to 3.0 eV higher has a mean Kane energy of 1 eV.", "Some polarisation reaches 1 per μm at 2.29 eV, and at 2.44 eV all of them do, a spread of 0.15 eV. By axis, it is first reached at 2.33 eV across c and 2.29 eV along c.", "Up to 9 eV, the mean ε₂, smoothed by 0.1 eV, has 5 peaks, of which the lowest in energy and the most prominent are 2.8 at 2.6 eV, 3.0 at 4.2 eV, 4.6 at 5.9 eV and 4.5 at 7.6 eV.", "The mean index rises by 0.2702 from 656 to 486 nm, for an Abbe number of 5.9, which doesn't count, since the crystal absorbs at or near those wavelengths.", "Sunlight (AM1.5G) offers 9.2 mA/cm² above the band gap of 2.28 eV, of which a film 500 nm thick on a mirror, with no reflection at its front, absorbs 8.8. With only the radiative loss of a perfect absorber with that gap, a film's efficiency would be 16.1%. That is as uncertain as the absorption near the edge.", "The shift exceeds the gap that it corrects, so the strength of the absorption near the edge is uncertain. Where that absorption is strong, the index is uncertain too, even at long wavelengths. In a magnet one shift for all transitions is crude, and those within an ion's own shell, which colour many such crystals, are missing. Its magnetic order, with its orbitals, has less symmetry than the given structure, and so adds to any difference between polarisations. Domains, or warmth, would average that part out. With Pu, spin–orbit coupling could lower the edge by anything from almost nothing to about 1.2 eV, and no value from this spectrum is corrected for that. If p, d or f levels of Pu form a band edge, spin–orbit coupling mixes them, which can brighten a weak or forbidden transition, though not one that parity forbids, and can shrink the spread between polarisations. r²SCAN+U misplaces the f levels of Pu, so the transitions from or to them are unreliable.", "The order of its spins splits polarisations that the given structure makes alike, so the spread of the onsets is unsure, and the birefringence may owe something to that order.", "The remaining notes are on the crystal's structure and ground state.", "In its magnetic order, a distortion strains the crystal by up to 0.3%, which is averaged out in the structure that is given."]}, "run_times": {"this_property": ["HSE06 single point with band energies (30 atoms, 18 k-points, bands at 8 k-points, spin-polarised): 14 min on 16 vCPUs (Intel Xeon).", "r²SCAN+U single point with independent-particle optics, 2 runs (30 atoms, 96 k-points, spin-polarised): 3.9 min (1 k-point for the optics, 113 empty bands) and 49 min (162 empty bands, k·p interpolation between the k-points) on 16 vCPUs (Intel Xeon).", "Together these used 18 vCPU-hours."]}}